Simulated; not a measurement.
{"formula": "WMoS4", "space_group": "Amm2", "property": "dielectric response", "method": {"name": "r²SCAN perturbation theory for the field, and r²SCAN+rVV10 finite displacements for the vibrations, at 0 K", "program": "dft"}, "notes": ["In our tests on crystals that have gaps under 1.5 eV and no Pb or Bi, the electronic permittivity was up to 40% off.", "The indices and the reflectance, at normal incidence, hold well below the gap and above the vibrations, and the polarisability is by Clausius and Mossotti's relation. A single permittivity is a mean over directions, and the single index and the reflectance follow from the mean electronic permittivity. The principal indices are listed lowest first, and the birefringence is their spread.", "Tensors have x along a and y in the plane of a and b, and a Born tensor is that of the atom at its site's listed position, with a row for each direction of the field. An element's sites are numbered in the structure's order.", "The listed frequencies are harmonic, at Γ and transverse, with each degenerate set given once. Stability away from Γ wasn't calculated.", "The values leave out spin–orbit coupling.", "The remaining notes are on the crystal's structure and ground state.", "The gap in r²SCAN+rVV10 is typically 20 to 30% too narrow, by our tests."], "caution": "Some of these results are doubtful; see the notes after them.", "structure": {"cell": {"a": 3.179, "b": 12.642, "c": 5.488}, "sites": [["W", "2a", 0, 0, 0], ["Mo", "2b", 0.5, 0, 0.4978], ["S", "4d", 0, 0.1233, 0.3319], ["S", "4e", 0.5, 0.1231, 0.8329]], "relaxed_in": "r²SCAN+rVV10", "starting_structure": "a calculated one from the Open Quantum Materials Database"}, "values": {"static_permittivity": 11.0, "electronic_permittivity": 10.9, "ionic_permittivity": 0.07, "refractive_index": 3.31, "principal_refractive_indices": [2.306, 3.694, 3.726], "birefringence": 1.42, "reflectance_below_the_gap": 0.287, "electronic_polarisability_Å3_per_formula_unit": 20.2, "static_permittivity_tensor": [[14.0, 0, 0], [0, 5.33, 0], [0, 0, 13.8]], "electronic_permittivity_tensor": [[13.9, 0, 0], [0, 5.32, 0], [0, 0, 13.6]], "born_charges_e": [{"site": "W", "mean": -0.15, "tensor": [[-0.28, 0, 0], [0, -0.17, 0], [0, 0, -0.02]]}, {"site": "Mo", "mean": -0.91, "tensor": [[-0.95, 0, 0], [0, -0.56, 0], [0, 0, -1.21]]}, {"site": "S1", "mean": 0.33, "tensor": [[0.38, 0, 0], [0, 0.19, -0.02], [0, -0.03, 0.43]]}, {"site": "S2", "mean": 0.2, "tensor": [[0.23, 0, 0], [0, 0.17, 0.05], [0, -0.01, 0.18]]}], "infrared_active_frequencies_cm-1": [150, 166, 203, 289, 346, 347, 367, 372, 378, 381, 406, 422, 458], "permittivity_that_each_adds": [0.0, 0.0, 0.01, 0.0, 0.0, 0.0, 0.0, 0.02, 0.0, 0.02, 0.01, 0.0, 0.01], "other_optical_frequencies_cm-1": [294, 317], "highest_polar_longitudinal_frequency_cm-1": 459}, "ground_state": {"method": "r²SCAN+rVV10", "program": "dft", "energy_above_hull_meV_per_atom": 3, "magnetic_order": "none"}, "notes_on_the_results": {"notes": ["Light that passes straight through the layers has indices of 3.694 and 3.726, which differ by 0.031.", "For a field straight across the layers the static permittivity is 5.33. Of the 0.07 that the ions add to the mean permittivity, 0.02 comes from the vibration at 381 cm⁻¹ (kinetic energy 60% S and 39% Mo), 0.02 from that at 372 cm⁻¹ (70% S, 17% Mo and 13% W) and 0.01 from that at 203 cm⁻¹ (41% Mo, 40% W and 19% S). The polar vibrations' mean frequency, weighted by what each adds and taken over inverse squares, is 320 cm⁻¹. That leaves out those under 203 cm⁻¹, which together add under 0.01.", "The lowest optical vibration's kinetic energy is 36% Mo, 33% S and 31% W, and the highest one's 64% S and 29% Mo.", "In this method a strain lowers the structure's energy, so it is mechanically unstable, and these values are for it undistorted.", "The remaining notes are on the crystal's structure and ground state.", "The crystal's relaxation moved far from the starting structure."], "on_the_method": {"known_error": "In our tests against measurements, in r²SCAN, electronic permittivities over 5, in transition metals' compounds, were typically 16% too high (12 crystals), and static ones under 20 in those compounds were 13% off (10, mostly measured at room temperature)."}}, "run_times": {"this_property": ["r²SCAN+rVV10 finite-difference Γ-point phonons with their ground state (6 atoms, 168 k-points): 31 s on 16 vCPUs (AMD EPYC).", "r²SCAN DFPT permittivity and Born charges with their ground state (6 atoms, 168 k-points, further k-points of its own for the field's response): 8 s on 16 vCPUs (AMD EPYC).", "Together these used 10 vCPU-minutes."]}}